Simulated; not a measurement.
{"formula": "La2Co5Ga4", "space_group": "Fmmm", "property": "orbital make-up of the electronic states", "method": {"name": "r²SCAN, with Löwdin's projections of the states", "program": "our DFT code", "known_error": "In our tests on 61 crystals, our DFT code and VASP agreed within 0.05 eV on a centre and 1 point on a share nine times in ten, but another choice of orbitals often changes a share by 10 to 60% of itself, and typically moves a centre by 0.1 eV, or by 0.3 for an early metal's d and 0.7 for a metal's p."}, "notes": ["Our DFT code projects the states on free atoms' orbitals, made orthogonal by Löwdin's method, and our own script averages over energy, so counts and shares are approximate.", "A shell's centre is the mean energy of the middle 80% of its filled states, over all its element's atoms, and its marks are the means around their 10% and 90% points. Its count includes its share of the bonds, so a formally empty shell has one too.", "Energies are from the Fermi level, and states are counted down to −12 eV, or −17 for La 5d, Ga 4s and Ga 4p. A shell may have gaps between its marks, so its centre is a mean and needn't be a level. Weight in a distant band can pull a mark far out, and the centre too.", "Densities of states are of both spins, and are converged to about 5%, except beside narrow peaks and in dips. Those at the Fermi level are averaged over about 0.1 eV, so beside a steep edge they take in its tail.", "The rest of the states lies in shells that aren't named, such as most elements' outer s, or in no orbital, as between the atoms. Most metals' empty p shells aren't projected on, so their neighbours' counts and shares take in part of that weight.", "The d shell of La is wide enough to take in part of the neighbours' states, so its weight in the filled states and at the Fermi level can be too high.", "The f shell of La is empty in the free atom, so its count is mixed in from other states, and its weight in the filled states and at the Fermi level depends much on the projection.", "The remaining notes are on the crystal's structure and ground state.", "r²SCAN puts the magnetic metals Cr, Fe and Co too low in energy beside many of their compounds, so one that has been made can seem unstable, most of all where that element is among its competing phases.", "r²SCAN can give a metal moments that are too large, or that the real one lacks, and can choose the wrong order."], "structure": {"cell": {"a": 5.493, "b": 9.692, "c": 14.199}, "sites": [["La", "8i", 0, 0, 0.3688], ["Co", "4a", 0, 0, 0], ["Co", "8e", 0.25, 0.25, 0], ["Co", "8f", 0.25, 0.25, 0.25], ["Ga", "16m", 0, 0.1583, 0.1283]], "relaxed_in": "r²SCAN", "starting_structure": "a guess, made by putting other elements into a known structure and scaling its cell"}, "values": {"filled_shells": {"La 5d": {"electrons_per_atom": 2.2, "centre_eV": -2.44, "lower_mark_eV": -6.8, "upper_mark_eV": -0.5}, "La 4f": {"electrons_per_atom": 0.2, "centre_eV": -1.47, "lower_mark_eV": -4.1, "upper_mark_eV": -0.3}, "Co 3d": {"electrons_per_atom": 7.8, "centre_eV": -2.0, "lower_mark_eV": -3.5, "upper_mark_eV": -0.7}, "Ga 4s": {"electrons_per_atom": 1.2, "centre_eV": -6.78, "lower_mark_eV": -8.6, "upper_mark_eV": -2.9}, "Ga 4p": {"electrons_per_atom": 2.4, "centre_eV": -2.84, "lower_mark_eV": -6.3, "upper_mark_eV": -0.7}}, "states_at_the_fermi_level_per_eV_per_atom": 0.34, "mean_states_per_eV_per_atom_in_ranges_from_the_fermi_level": {"−1.5 to 0 eV": 1.12, "−0.3 to 0 eV": 0.53, "0 to 0.3 eV": 0.42, "0 to 1.5 eV": 0.71}, "shares_at_the_fermi_level_percent": {"Co 3d": 42, "Ga 4p": 24, "La 5d": 19, "Ga 4s": 3, "La 4f": 3, "the rest": 10}, "states_at_the_fermi_level_per_eV_per_atom_of_its_element": {"La 5d": 0.35, "La 4f": 0.05, "Co 3d": 0.32, "Ga 4s": 0.027, "Ga 4p": 0.22}}, "ground_state": {"method": "r²SCAN", "program": "our DFT code", "energy_above_hull_meV_per_atom": 187, "magnetic_order": "ferrimagnetic"}, "notes_on_the_results": {"notes": ["Within 1.5 eV of the Fermi level the density of states, per eV and atom and averaged over about 0.1 eV, is highest (1.78) at −0.85 eV. It stays above half of that from −2.98 to −0.58 eV, which reaches beyond those 1.5 eV. Within 1.5 eV of the Fermi level it is lowest (0.33) at +0.05 eV."]}, "run_times": {"this_property": ["Our DFT code, r²SCAN single point with density of states (11 atoms, 8×8×8 k-mesh, 15×15×15 k-mesh for the density of states, spin-polarised): 2.8 min on 16 vCPUs (AMD EPYC)."]}}